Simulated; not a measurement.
{"formula": "CaZrAs2", "space_group": "R-3m", "property": "plasma frequency and Fermi velocity", "method": {"name": "r²SCAN", "program": "The DFT code and BoltzTraP2 26.3.1", "known_error": "In our tests on 28 metals, its plasma frequencies missed the measured ones by 13% in the median and were mostly too high, most of all in the magnets Fe and FeSn, at 1.7 and 2.6 times the measured."}, "notes": ["BoltzTraP2 interpolated the bands from 266 irreducible k-points. The sums over the Fermi surface are at 300 K, without spin–orbit coupling. The plasma frequency is Drude's, unscreened. All electrons are taken to have one mean free path λ, which isn't calculated. Correlations that make electrons heavier are left out."], "values": {"plasma_frequency_eV": 2.09, "rms_fermi_velocity_1e5_m_per_s": 5.72, "resistivity_times_mean_free_path_1e-16_ohm_m2": 65.5, "lowest_plasma_frequency_eV": 1.8, "highest_plasma_frequency_eV": 2.22, "resistivity_times_mean_free_path_along_best_axis_1e-16_ohm_m2": 58.6, "resistivity_times_mean_free_path_along_worst_axis_1e-16_ohm_m2": 85.4}, "structure": {"cell": {"a": 3.964, "c": 20.361}, "sites": [["Ca", "3a", 0, 0, 0], ["Zr", "3b", 0, 0, 0.5], ["As", "6c", 0, 0, 0.2421]], "relaxed_in": "r²SCAN", "starting_structure": "a calculated one from the Alexandria database"}, "ground_state": {"method": "r²SCAN", "program": "dft", "energy_above_hull_meV_per_atom": 0, "magnetic_order": "none"}, "notes_on_the_results": {"notes": ["The plasma frequency is 2.22 eV in the ab plane and 1.80 along c, with a root mean square of 2.09. On their own k-mesh, these sums have 0.12 states per eV and atom at the Fermi level.", "The resistivity times λ is 58.6 × 10⁻¹⁶ Ω m² in the ab plane and 85.4 along c, with a harmonic mean of 65.5."]}, "run_times": {"this_property": ["r²SCAN single point with band energies, 3 runs (4 atoms, 500 k-points): from 10 s (bands at 98 k-points) to 14 s (bands at 320 k-points) on 4 vCPUs (AMD EPYC), summing to 37 s.", "BoltzTraP2, band interpolation and Boltzmann transport, 2 runs (4 atoms, 4 bands): 4 s (98 irreducible k-points) and 4 s (266 irreducible k-points) on 4 vCPUs (Intel Xeon).", "Together these used 3.0 vCPU-minutes."]}}